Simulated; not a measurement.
{"reaction": "Sn(OtBu)4 → Sn(OH)(OtBu)3 + Me2C=CH2", "what": "Loss of an alkene from OtBu in tetrakis(tert-butoxo)tin, in the gas", "ligands": {"OtBu": "tert-butoxo", "OH": "hydroxo"}, "about": "Each species is calculated as one uncharged molecule in vacuum, in its lowest form found, whatever its form in a real solid, liquid or vapour. Molecules are chosen to fill series, and some have never been made.", "series": ["Loss of an alkene from OtBu in M(OtBu)4, in the gas", "Loss of an alkene from X in SnX4, in the gas", "Loss of an alkene from OtBu in Sn(OtBu)Z3, in the gas"], "method": {"program": "The DFT code, in Gaussian basis sets, with all electrons and scalar relativity (X2C).", "structures": "Shapes, conformers and spins were searched with the learned potential OrbMol-v2. The lowest few of each spin were then relaxed in PBE0-D3(BJ), which also gave the harmonic vibrations. That used x2c-TZVPPall on C and H, and the energies' basis on other atoms.", "energies": "Single points on those structures, each with a search for lower electronic states, in x2c-TZVPPall (quadruple zeta from K on) with added diffuse functions, and with no counterpoise correction. Open shells are unrestricted, and so is a singlet where that lowers it. Each species has the spin that is lowest in ωB97M-V, which is the main method. ωB97M(2) is a double hybrid.", "thermal_terms": "An ideal gas at 1 bar, of rigid rotors with PBE0-D3(BJ)'s unscaled harmonic vibrations. The entropy of modes under about 100 cm⁻¹ is damped by Grimme's formula. Only one conformer counts, so entropies and free energies of floppy molecules are rough. All the methods share these terms, and the spin–orbit shift.", "charges_and_bond_orders": "Intrinsic charges and spin populations come from the DFT code's own form of intrinsic atomic orbitals, and bond orders are Wiberg–Mayer indices in similar orbitals.", "spin_orbit_coupling": "Its shift is that of self-consistent two-component PBE0, in a triple-zeta basis with spin–orbit core potentials on heavy atoms. A light degenerate radical has its first-order lowering instead, and a free F, Cl or Br atom has its hydride's shift plus that lowering (an atom's from the DFT code's built-in PBE atom)."}, "check_against_measurements": "This kind of step is unchecked, as the check had no such case. On 16 measured enthalpies of reductive elimination (of H2, CH4, SiH4 or a halogen, mostly from groups 13 and 14), ωB97M-V is off by a mean of 11 kJ/mol (3.7%), and passes the marks that were set beforehand.", "check_of_the_search": "Of 139 random reactions that were searched again, with 2.5 times the effort and other random starts, 0 of 263 species and 2 of 32 saddles came out over 4 kJ/mol lower. The largest fall in a barrier was 41 kJ/mol (13%). The reaction enthalpies moved by a mean of 0.1 kJ/mol (0.04%). That leaves out 1 whose repeat hadn't ended.", "products_less_reactants": {"enthalpy_at_298_K_kJ_per_mol": {"ωB97M-V": 71.2, "PBE0-D3(BJ)": 72.3, "r²SCAN-D4": 69.8, "ωB97M(2)": 72.1}, "agreement": "The 4 values agree on its sign. They span 2 kJ/mol, or 3% of ωB97M-V's.", "its_parts_kJ_per_mol": {"ωB97M-V electronic energy": 80.6, "spin–orbit shift": 0.0, "PBE0-D3(BJ) zero-point energy": -11.7, "heating to 298 K": 2.3}, "PBE0-D3(BJ)_entropy_at_298_K_J_per_mol_K": 211, "ωB97M-V_Gibbs_energy_at_1_bar_kJ_per_mol": {"298 K": 8, "500 K": -37, "700 K": -82}, "D3(BJ)_dispersion's_part_of_PBE0's_value_kJ_per_mol": 24.5}, "barrier": {"path": "One step, in the reactant's spin, in which a hydrogen moves from the alkyl group's second carbon to the ligand's donor atom, whose bond to that group breaks. No other mechanism was searched, and one may be faster.", "search": "It's the lowest found in 48 tries with the learned potential OrbMol-v2, refined in PBE0-D3(BJ). It was followed downhill to both sides in PBE0-D3(BJ) too.", "check_against_measurements": "This kind of step is unchecked, as the check had no such case. A check on 9 measured activation energies (of β-hydride elimination from alkyls of B, Al and Ga, and of the decay of SiH4, Si2H6 and GeH4) missed its marks, as only 5 gave a saddle in PBE0. With ωB97M-V added for such saddles, 9 of the same cases give one, and ωB97M-V is off by a mean of 10 kJ/mol (6.3%), and most on Si2H6, whose saddle lies under its products. Its changes between like molecules are 83% off, and too few are clear for a verdict.", "from_the_separate_reactants_to_the_saddle_without_tunnelling": {"enthalpy_at_298_K_kJ_per_mol": {"ωB97M-V": 236.3, "PBE0-D3(BJ)": 226.7, "r²SCAN-D4": 211.1, "ωB97M(2)": 235.3}, "agreement": "The 4 values agree on its sign. They span 25 kJ/mol, or 11% of ωB97M-V's.", "its_parts_kJ_per_mol": {"ωB97M-V electronic energy": 255.4, "spin–orbit shift": 0.0, "PBE0-D3(BJ) zero-point energy": -20.3, "heating to 298 K": 1.1}, "PBE0-D3(BJ)_entropy_at_298_K_J_per_mol_K": 25, "ωB97M-V_Gibbs_energy_at_1_bar_kJ_per_mol": {"298 K": 229, "500 K": 224, "700 K": 219}, "D3(BJ)_dispersion's_part_of_PBE0's_value_kJ_per_mol": 2.9}, "saddle_in_PBE0-D3(BJ)": {"imaginary_wavenumber_cm⁻¹": 1450, "breaking": [{"bond": "C–H", "length_Å": 1.274, "order": 0.49}, {"bond": "O–C", "length_Å": 2.14, "order": 0.28}], "forming": [{"bond": "O–H", "length_Å": 1.366, "order": 0.29}], "moving_hydrogen's_intrinsic_charge_e": 0.33, "centre's_intrinsic_charge_e": 1.74, "atoms_Å": "Sn 0.000 0.000 0.000; C 2.286 -1.335 -2.496; C 1.066 -0.469 -2.786; C 1.309 0.400 -4.011; C -0.163 -1.342 -2.999; O 0.865 0.436 -1.707; H 2.493 -2.013 -3.327; H 2.121 -1.928 -1.595; H 3.163 -0.704 -2.342; H 0.437 1.027 -4.206; H 2.169 1.051 -3.843; H 1.505 -0.211 -4.894; H -0.037 -1.986 -3.871; H -1.050 -0.723 -3.148; H -0.335 -1.988 -2.134; C 1.584 3.850 0.271; C 2.256 2.767 1.029; C 2.212 2.737 2.439; C 3.207 1.901 0.292; O 0.571 1.450 1.117; H 2.310 4.664 0.155; H 0.724 4.238 0.813; H 1.282 3.517 -0.720; H 1.793 3.595 2.951; H 3.003 2.203 2.955; H 1.271 1.913 2.195; H 4.116 2.491 0.122; H 3.482 1.023 0.875; H 2.807 1.594 -0.674; C -1.153 -3.367 0.666; C -0.010 -2.664 1.386; C 1.045 -3.671 1.820; C -0.533 -1.897 2.593; O 0.650 -1.785 0.480; H -0.770 -3.909 -0.200; H -1.890 -2.638 0.323; H -1.652 -4.081 1.326; H 0.621 -4.414 2.498; H 1.449 -4.187 0.947; H 1.866 -3.161 2.328; H 0.277 -1.343 3.072; H -0.971 -2.574 3.329; H -1.314 -1.192 2.294; C -2.301 2.086 -1.009; C -2.833 0.929 -0.172; C -4.151 0.429 -0.745; C -3.011 1.364 1.277; O -1.945 -0.182 -0.231; H -2.113 1.760 -2.033; H -1.366 2.468 -0.587; H -3.014 2.913 -1.032; H -4.509 -0.424 -0.166; H -4.911 1.212 -0.720; H -4.013 0.108 -1.779; H -2.056 1.696 1.692; H -3.380 0.528 1.874; H -3.725 2.186 1.357"}}, "rates": {"method": "Transition-state theory for this one path, with no tunnelling or recrossing. It's capped where the step or its reverse would outrun the collisions of hard spheres 5 Å across. It's the forward rate alone, in the high-pressure limit, so a small molecule at a reactor's pressure can be far slower, and a surface far faster. The rates aren't checked against measurements, and an error of 10 kJ/mol changes one 8-fold at 300 °C. The methods share their entropies, whose error can be tenfold too, and isn't in the spread.", "200 °C": {"log10_of_the_rate_per_s": {"ωB97M-V": -11.8, "PBE0-D3(BJ)": -10.7, "r²SCAN-D4": -9.0, "ωB97M(2)": -11.7}, "spread_across_methods_in_powers_of_ten": 2.8, "in_ωB97M-V": {"set_by": "the saddle", "ΔH_kJ_per_mol": 237, "log10_of_the_prefactor_of_exp(−ΔH/RT)_per_s": 14.3}}, "300 °C": {"log10_of_the_rate_per_s": {"ωB97M-V": -7.2, "PBE0-D3(BJ)": -6.3, "r²SCAN-D4": -4.9, "ωB97M(2)": -7.1}, "spread_across_methods_in_powers_of_ten": 2.3, "in_ωB97M-V": {"set_by": "the saddle", "ΔH_kJ_per_mol": 237, "log10_of_the_prefactor_of_exp(−ΔH/RT)_per_s": 14.4}}, "400 °C": {"log10_of_the_rate_per_s": {"ωB97M-V": -3.9, "PBE0-D3(BJ)": -3.2, "r²SCAN-D4": -1.9, "ωB97M(2)": -3.8}, "spread_across_methods_in_powers_of_ten": 2.0, "in_ωB97M-V": {"set_by": "the saddle", "ΔH_kJ_per_mol": 237, "log10_of_the_prefactor_of_exp(−ΔH/RT)_per_s": 14.5}}}, "species": [{"species": "Sn(OtBu)4", "name": "tetrakis(tert-butoxo)tin", "formula": "C16H36O4Sn", "spin": "singlet", "starts_relaxed": {"by the learned potential": 48, "by DFT, until clearly higher": 2}, "in_PBE0-D3(BJ)": {"bonds_to_the_centre": [{"ligand": "OtBu", "count": 4, "distances_Å": {"Sn–O": 1.95}, "bond_order": 0.73, "relaxed_force_constant_N_per_m": 321, "ligand's_intrinsic_charge_e": -0.44}], "angles_degrees": {"O–Sn–O": [107, 114]}, "centre's_charge_e": {"intrinsic": 1.77, "Bader": 2.46}, "dipole_moment_D": 0.01, "highest_filled_level_eV": -7.6, "orbital_gap_eV": 6.74, "zero_point_energy_kJ_per_mol": 1319.0, "entropy_at_298_K_J_per_mol_K": 757, "strongest_harmonic_infrared_bands_[cm⁻¹,km/mol]": [[621, 131], [976, 651], [1213, 548], [1391, 154], [3135, 330]], "atoms_Å": "Sn 0.000 0.000 0.000; C 2.344 -1.147 -2.490; C 1.050 -0.398 -2.776; C 1.195 0.469 -4.017; C -0.106 -1.374 -2.945; O 0.788 0.514 -1.708; H 2.598 -1.818 -3.314; H 2.247 -1.741 -1.579; H 3.164 -0.438 -2.359; H 0.268 1.012 -4.207; H 1.996 1.195 -3.873; H 1.429 -0.140 -4.892; H 0.056 -2.024 -3.807; H -1.044 -0.835 -3.089; H -0.204 -2.018 -2.066; C 1.627 3.208 0.242; C 1.594 2.153 1.338; C 1.600 2.804 2.712; C 2.772 1.200 1.199; O 0.358 1.439 1.266; H 2.539 3.805 0.302; H 0.771 3.877 0.343; H 1.587 2.736 -0.742; H 2.501 3.405 2.853; H 1.563 2.042 3.491; H 0.729 3.451 2.823; H 3.718 1.730 1.328; H 2.715 0.407 1.947; H 2.789 0.743 0.205; C -0.266 -1.790 2.700; C 0.232 -2.581 1.500; C -0.904 -3.379 0.875; C 1.372 -3.501 1.909; O 0.788 -1.707 0.516; H -1.101 -1.141 2.420; H 0.534 -1.172 3.111; H -0.624 -2.459 3.486; H -1.319 -4.093 1.590; H -1.704 -2.710 0.551; H -0.539 -3.933 0.009; H 1.755 -4.033 1.037; H 1.034 -4.234 2.644; H 2.188 -2.921 2.344; C -4.166 0.227 -0.608; C -2.878 0.826 -0.066; C -3.070 1.313 1.363; C -2.406 1.964 -0.960; O -1.932 -0.246 -0.074; H -4.476 -0.616 0.012; H -4.017 -0.132 -1.627; H -4.967 0.969 -0.612; H -2.133 1.709 1.760; H -3.825 2.101 1.409; H -3.396 0.488 1.998; H -2.210 1.601 -1.970; H -1.491 2.415 -0.566; H -3.159 2.752 -1.016"}}, {"species": "Sn(OH)(OtBu)3", "name": "tris(tert-butoxo)(hydroxo)tin", "formula": "C12H28O4Sn", "spin": "singlet", "starts_relaxed": {"by the learned potential": 48, "by DFT, until clearly higher": 2}, "in_PBE0-D3(BJ)": {"bonds_to_the_centre": [{"ligand": "OH", "count": 1, "distances_Å": {"Sn–O": 1.956}, "bond_order": 0.73, "relaxed_force_constant_N_per_m": 330, "ligand's_intrinsic_charge_e": -0.47}, {"ligand": "OtBu", "count": 3, "distances_Å": {"Sn–O": 1.946}, "bond_order": 0.74, "relaxed_force_constant_N_per_m": 330, "ligand's_intrinsic_charge_e": -0.45}], "angles_degrees": {"O–Sn–O": [103, 107, 108, 110, 113, 115]}, "centre's_charge_e": {"intrinsic": 1.8, "Bader": 2.46}, "dipole_moment_D": 0.83, "highest_filled_level_eV": -7.72, "orbital_gap_eV": 6.63, "zero_point_energy_kJ_per_mol": 1024.1, "entropy_at_298_K_J_per_mol_K": 679, "strongest_harmonic_infrared_bands_[cm⁻¹,km/mol]": [[868, 118], [976, 439], [1213, 377], [1391, 122], [3136, 238]], "atoms_Å": "Sn 0.000 0.000 0.000; O -0.149 1.307 1.447; H -0.421 0.884 2.265; C -2.328 -3.475 0.509; C -1.022 -2.809 0.109; C 0.164 -3.518 0.748; C -0.880 -2.788 -1.406; O -1.104 -1.476 0.621; H -2.347 -4.517 0.185; H -2.446 -3.446 1.593; H -3.173 -2.953 0.058; H 1.096 -3.016 0.482; H 0.061 -3.511 1.834; H 0.223 -4.556 0.413; H 0.068 -2.328 -1.703; H -1.699 -2.228 -1.861; H -0.888 -3.802 -1.812; C -2.869 1.200 -1.002; C -1.679 1.706 -1.803; C -1.262 3.090 -1.328; C -2.010 1.724 -3.287; O -0.572 0.810 -1.678; H -3.131 0.184 -1.304; H -3.740 1.841 -1.153; H -2.648 1.200 0.070; H -0.398 3.436 -1.898; H -0.996 3.068 -0.269; H -2.072 3.809 -1.462; H -1.140 2.046 -3.860; H -2.835 2.409 -3.492; H -2.292 0.726 -3.624; C 2.589 -0.224 -2.494; C 2.815 0.030 -1.011; C 2.777 1.521 -0.709; C 4.138 -0.568 -0.558; O 1.812 -0.659 -0.259; H 3.370 0.250 -3.094; H 1.623 0.178 -2.807; H 2.604 -1.296 -2.696; H 1.839 1.964 -1.061; H 2.869 1.696 0.364; H 3.590 2.043 -1.216; H 4.141 -1.645 -0.735; H 4.971 -0.124 -1.105; H 4.286 -0.394 0.508"}}, {"species": "Me2C=CH2", "name": "isobutene", "formula": "C4H8", "smiles": "C=C(C)C", "spin": "singlet"}], "run_times": ["search over shapes, conformers and spins, with the learned potential OrbMol-v2, 3 runs (12 to 57 atoms): 18 to 1,141 s each on 4 vCPUs (AMD EPYC, Intel Xeon).", "PBE0-D3(BJ) relaxations and vibrations, in the DFT code (57 atoms): 820 s on 32 vCPUs (AMD EPYC).", "single points in four functionals, with PBE0's charges and bond orders, in the DFT code, 2 runs (57 atoms): 354 to 481 s each on 32 vCPUs (AMD EPYC).", "PBE0-D3(BJ) relaxations and vibrations, in the DFT code (45 atoms): 970 s on 16 vCPUs (AMD EPYC).", "single points in four functionals, with PBE0's charges and bond orders, in the DFT code (45 atoms): 423 s on 16 vCPUs (AMD EPYC).", "PBE0-D3(BJ) relaxations and vibrations, in the DFT code (12 atoms): 16 s on 4 vCPUs (AMD EPYC).", "single points in four functionals, with PBE0's charges and bond orders, in the DFT code (12 atoms): 53 s on 4 vCPUs (AMD EPYC).", "PBE0 single points without and with spin–orbit coupling, in the DFT code, 3 runs (45 to 57 atoms): 36 to 70 s each on 16 vCPUs (AMD EPYC).", "PBE0 single points without and with spin–orbit coupling, in the DFT code (12 atoms): 4 s on 4 vCPUs (AMD EPYC).", "search for the saddle point, with the learned potential OrbMol-v2 (57 atoms): 3,098 s on 4 vCPUs (AMD EPYC).", "PBE0-D3(BJ) saddle search and vibrations, in the DFT code (57 atoms): 1,312 s on 32 vCPUs (AMD EPYC)."]}